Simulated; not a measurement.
{"material": "amorphous Al₀.₅Ca₀.₅O₀.₇₆N₀.₃₃ on GaN", "family": "amorphous insulators on GaN and silicon carbide", "design": {"channel": "GaN", "host": "Ca", "guest": "Al", "share": 0.5, "nitrogen": 0.3}, "what": "one periodic stack of amorphous Al₀.₅Ca₀.₅O₀.₇₆N₀.₃₃ and GaN(0001), with two interfaces", "formula": "Al31Ca31Ga120H18N143O52", "method": "Quenched from the melt with the learned potential PET-MAD, and partly relaxed in r²SCAN with the channel's inner planes held. The barriers use this stack's line-up, HSE06 edges for the channel, and dielectric-dependent PBE0 edges for the vibrating glass. The channel is two mirrored halves, whose backs are capped with hydrogen and face each other across a gap.", "check_against_measurements": {"summary": "Barriers for holes were compared with 18 photoemission values from three groups, mostly of simple oxides on GaN. A change of insulator within one group's values was 0.63 eV off, against 1.03 eV for predicting no change, but among the metal oxides alone it was hardly better than predicting no change. Barriers for electrons failed the same check (1.6 eV off, no better than no change), and oxynitrides, the interface's own dipole and the other properties are unchecked.", "properties": {"barrier for holes": {"bar": "missed, with an error in a change of 0.63 eV, where 0.5 was allowed and predicting no change gives 1.03", "least_change_taken_as_resolved": "0.65 eV"}}, "failed": {"barrier for electrons": "an error in a change of 1.63 eV, against a bar of 0.50 and 1.60 for predicting no change"}}, "known_limit": "Against 12 measured cases on GaN and SiC, ten of this method's conduction edges were within about 0.8 eV, as often high as low. MgO's was about 3 eV too low, and that of an oxide of Al and Ti 1.5 eV too high. So a change in the barrier for electrons between insulators was no better than predicting none.", "caveats": ["By our own rule, a cell is partly crystallised if its cations' strongest Bragg peak is over half a perfect crystal's. Glassy ones have 0.15 to 0.4 of it, and some lie between.", "The hybrid's gaps of these glasses can miss those of real films by about 2 eV either way. Silica's is 9.9 eV against a measured 8.9 (Afanas'ev and Stesmans, 2000), and MgO's barriers on GaN are 2.3 eV for holes and 0.1 for electrons, against a measured 1.2 and 2.8 (Supardan and colleagues, 2019)."], "against_photoemission": "This very pair wasn't compared. In the check's Al₂O₃ on GaN, the insulator's conduction edge over the channel's valence edge is 0.13 eV above the median of 3 series of measurements (whose values span 0.8 eV), and the barrier for holes is within 0.1 eV of the median of 2 series of measurements (whose values span 0.8 eV). In the check's Al₀.₆₄Ti₀.₃₆O₁.₆₈ on GaN, the insulator's conduction edge over the channel's valence edge is 1.55 eV above one group's measured value, and the barrier for holes is 0.66 eV above one group's measured value. Nitrogen moves the valence edge, and this design may miss by another amount.", "quench_ps": 13.8, "partly_crystallised": false, "strongest_bragg_peak_of_the_cations": 0.151, "barriers_ev": {"electrons": 2.341, "holes": -1.145}, "r2scan_gap_at_one_k_point_ev": 0.286, "largest_force_left_ev_angstrom": 0.127, "structure_from_learned_potential": {"lattice_angstrom": [[9.567, 5.524, 0.0], [-9.567, 5.524, 0.0], [0.0, 0.0, 50.523]], "sites_fractional": [["Ga", 0.0107, 0.5049, 0.56], ["Ga", 0.1679, 0.8352, 0.5559], ["Ga", 0.0033, 0.0047, 0.5538], ["Ga", 0.1734, 0.3388, 0.555], ["Ga", 0.3441, 0.674, 0.5491], ["Ga", 0.3377, 0.1695, 0.5481], ["Ga", 0.5147, 0.5011, 0.56], ["Ga", 0.6694, 0.8342, 0.5524], ["Ga", 0.5078, 0.008, 0.5567], ["Ga", 0.6881, 0.3405, 0.558], ["Ga", 0.8398, 0.671, 0.5527], ["Ga", 0.8406, 0.1688, 0.557], ["N", 0.1732, 0.6704, 0.5438], ["N", 0.3361, 0.0006, 0.543], ["N", 0.1737, 0.1748, 0.5414], ["N", 0.3457, 0.5045, 0.5447], ["N", 0.5034, 0.8432, 0.5408], ["N", 0.5109, 0.3351, 0.5444], ["N", 0.669, 0.6645, 0.5419], ["N", 0.8356, 0.0028, 0.5416], ["N", 0.6747, 0.1708, 0.5432], ["N", 0.8478, 0.5064, 0.5428], ["N", 0.0066, 0.8383, 0.5414], ["N", 0.0076, 0.3388, 0.5432], ["Ga", 0.1645, 0.6658, 0.504], ["Ga", 0.3337, 0.9978, 0.5034], ["Ga", 0.1656, 0.1673, 0.5026], ["Ga", 0.3353, 0.4988, 0.504], ["Ga", 0.5016, 0.8362, 0.5025], ["Ga", 0.5046, 0.3364, 0.5041], ["Ga", 0.6667, 0.6658, 0.5037], ["Ga", 0.8336, 0.0014, 0.5036], ["Ga", 0.6684, 0.1677, 0.5047], ["Ga", 0.8356, 0.5001, 0.5044], ["Ga", 0.0005, 0.8339, 0.5034], ["Ga", 0.9998, 0.3342, 0.5047], ["N", 0.0, 0.5, 0.4913], ["N", 0.1667, 0.8333, 0.4913], ["N", 0.0, 0.0, 0.4913], ["N", 0.1667, 0.3333, 0.4913], ["N", 0.3333, 0.6667, 0.4913], ["N", 0.3333, 0.1667, 0.4913], ["N", 0.5, 0.5, 0.4913], ["N", 0.6667, 0.8333, 0.4913], ["N", 0.5, 0.0, 0.4913], ["N", 0.6667, 0.3333, 0.4913], ["N", 0.8333, 0.6667, 0.4913], ["N", 0.8333, 0.1667, 0.4913], ["Ga", 0.0, 0.5, 0.4525], ["Ga", 0.1667, 0.8333, 0.4525], ["Ga", 0.0, 0.0, 0.4525], ["Ga", 0.1667, 0.3333, 0.4525], ["Ga", 0.3333, 0.6667, 0.4525], ["Ga", 0.3333, 0.1667, 0.4525], ["Ga", 0.5, 0.5, 0.4525], ["Ga", 0.6667, 0.8333, 0.4525], ["Ga", 0.5, 0.0, 0.4525], ["Ga", 0.6667, 0.3333, 0.4525], ["Ga", 0.8333, 0.6667, 0.4525], ["Ga", 0.8333, 0.1667, 0.4525], ["N", 0.1667, 0.6667, 0.4399], ["N", 0.3333, 1.0, 0.4399], ["N", 0.1667, 0.1667, 0.4399], ["N", 0.3333, 0.5, 0.4399], ["N", 0.5, 0.8333, 0.4399], ["N", 0.5, 0.3333, 0.4399], ["N", 0.6667, 0.6667, 0.4399], ["N", 0.8333, 1.0, 0.4399], ["N", 0.6667, 0.1667, 0.4399], ["N", 0.8333, 0.5, 0.4399], ["N", 0.0, 0.8333, 0.4399], ["N", 1.0, 0.3333, 0.4399], ["Ga", 0.1667, 0.6667, 0.4011], ["Ga", 0.3333, 1.0, 0.4011], ["Ga", 0.1667, 0.1667, 0.4011], ["Ga", 0.3333, 0.5, 0.4011], ["Ga", 0.5, 0.8333, 0.4011], ["Ga", 0.5, 0.3333, 0.4011], ["Ga", 0.6667, 0.6667, 0.4011], ["Ga", 0.8333, 1.0, 0.4011], ["Ga", 0.6667, 0.1667, 0.4011], ["Ga", 0.8333, 0.5, 0.4011], ["Ga", 0.0, 0.8333, 0.4011], ["Ga", 1.0, 0.3333, 0.4011], ["N", 0.0, 0.5, 0.3885], ["N", 0.1667, 0.8333, 0.3885], ["N", 0.0, 0.0, 0.3885], ["N", 0.1667, 0.3333, 0.3885], ["N", 0.3333, 0.6667, 0.3885], ["N", 0.3333, 0.1667, 0.3885], ["N", 0.5, 0.5, 0.3885], ["N", 0.6667, 0.8333, 0.3885], ["N", 0.5, 0.0, 0.3885], ["N", 0.6667, 0.3333, 0.3885], ["N", 0.8333, 0.6667, 0.3885], ["N", 0.8333, 0.1667, 0.3885], ["Ga", 0.0, 0.5, 0.3497], ["Ga", 0.1667, 0.8333, 0.3497], ["Ga", 0.0, 0.0, 0.3497], ["Ga", 0.1667, 0.3333, 0.3497], ["Ga", 0.3333, 0.6667, 0.3497], ["Ga", 0.3333, 0.1667, 0.3497], ["Ga", 0.5, 0.5, 0.3497], ["Ga", 0.6667, 0.8333, 0.3497], ["Ga", 0.5, 0.0, 0.3497], ["Ga", 0.6667, 0.3333, 0.3497], ["Ga", 0.8333, 0.6667, 0.3497], ["Ga", 0.8333, 0.1667, 0.3497], ["N", 0.1667, 0.6667, 0.3371], ["N", 0.3333, 1.0, 0.3371], ["N", 0.1667, 0.1667, 0.3371], ["N", 0.3333, 0.5, 0.3371], ["N", 0.5, 0.8333, 0.3371], ["N", 0.5, 0.3333, 0.3371], ["N", 0.6667, 0.6667, 0.3371], ["N", 0.8333, 1.0, 0.3371], ["N", 0.6667, 0.1667, 0.3371], ["N", 0.8333, 0.5, 0.3371], ["N", 0.0, 0.8333, 0.3371], ["N", 1.0, 0.3333, 0.3371], ["H", 0.3333, 1.0, 0.3169], ["H", 0.1667, 0.1667, 0.3169], ["H", 0.3333, 0.5, 0.3169], ["H", 0.5, 0.8333, 0.3169], ["H", 0.6667, 0.6667, 0.3169], ["H", 0.6667, 0.1667, 0.3169], ["H", 0.8333, 0.5, 0.3169], ["H", 0.0, 0.8333, 0.3169], ["H", 1.0, 0.3333, 0.3169], ["Ga", 0.9986, 0.4979, 0.0069], ["Ga", 0.1669, 0.8333, 0.0072], ["Ga", 0.0025, 0.0037, 0.002], ["Ga", 0.1724, 0.3349, 0.0014], ["Ga", 0.3367, 0.6623, 0.9977], ["Ga", 0.3318, 0.1637, 0.0004], ["Ga", 0.5075, 0.4988, 0.9929], ["Ga", 0.6714, 0.8343, 0.9986], ["Ga", 0.5006, 0.9978, 0.0013], ["Ga", 0.6643, 0.327, 0.0002], ["Ga", 0.8335, 0.6639, 0.9972], ["Ga", 0.8349, 0.1654, 0.0028], ["N", 0.168, 0.6652, 0.0126], ["N", 0.334, 0.9979, 0.0138], ["N", 0.1684, 0.1666, 0.0145], ["N", 0.3428, 0.5013, 0.0115], ["N", 0.5012, 0.8303, 0.0118], ["N", 0.5007, 0.3319, 0.0114], ["N", 0.6692, 0.6654, 0.0108], ["N", 0.8342, 0.9988, 0.014], ["N", 0.6673, 0.1655, 0.0138], ["N", 0.8308, 0.4966, 0.0127], ["N", 0.998, 0.8309, 0.0119], ["N", 0.0027, 0.3339, 0.0135], ["Ga", 0.1691, 0.6664, 0.0528], ["Ga", 0.3356, 0.0023, 0.0526], ["Ga", 0.1673, 0.1669, 0.0522], ["Ga", 0.3367, 0.5008, 0.0503], ["Ga", 0.5009, 0.8325, 0.0508], ["Ga", 0.4999, 0.3348, 0.0504], ["Ga", 0.6654, 0.6655, 0.0498], ["Ga", 0.8323, 0.9986, 0.052], ["Ga", 0.6666, 0.1671, 0.0521], ["Ga", 0.8308, 0.4997, 0.052], ["Ga", 0.9971, 0.8326, 0.052], ["Ga", 0.0007, 0.3316, 0.0527], ["N", 0.0, 0.5, 0.0641], ["N", 0.1667, 0.8333, 0.0641], ["N", 0.0, 0.0, 0.0641], ["N", 0.1667, 0.3333, 0.0641], ["N", 0.3333, 0.6667, 0.0641], ["N", 0.3333, 0.1667, 0.0641], ["N", 0.5, 0.5, 0.0641], ["N", 0.6667, 0.8333, 0.0641], ["N", 0.5, 0.0, 0.0641], ["N", 0.6667, 0.3333, 0.0641], ["N", 0.8333, 0.6667, 0.0641], ["N", 0.8333, 0.1667, 0.0641], ["Ga", 0.0, 0.5, 0.1028], ["Ga", 0.1667, 0.8333, 0.1028], ["Ga", 0.0, 0.0, 0.1028], ["Ga", 0.1667, 0.3333, 0.1028], ["Ga", 0.3333, 0.6667, 0.1028], ["Ga", 0.3333, 0.1667, 0.1028], ["Ga", 0.5, 0.5, 0.1028], ["Ga", 0.6667, 0.8333, 0.1028], ["Ga", 0.5, 0.0, 0.1028], ["Ga", 0.6667, 0.3333, 0.1028], ["Ga", 0.8333, 0.6667, 0.1028], ["Ga", 0.8333, 0.1667, 0.1028], ["N", 0.1667, 0.6667, 0.1155], ["N", 0.3333, 1.0, 0.1155], ["N", 0.1667, 0.1667, 0.1155], ["N", 0.3333, 0.5, 0.1155], ["N", 0.5, 0.8333, 0.1155], ["N", 0.5, 0.3333, 0.1155], ["N", 0.6667, 0.6667, 0.1155], ["N", 0.8333, 1.0, 0.1155], ["N", 0.6667, 0.1667, 0.1155], ["N", 0.8333, 0.5, 0.1155], ["N", 0.0, 0.8333, 0.1155], ["N", 1.0, 0.3333, 0.1155], ["Ga", 0.1667, 0.6667, 0.1542], ["Ga", 0.3333, 1.0, 0.1542], ["Ga", 0.1667, 0.1667, 0.1542], ["Ga", 0.3333, 0.5, 0.1542], ["Ga", 0.5, 0.8333, 0.1542], ["Ga", 0.5, 0.3333, 0.1542], ["Ga", 0.6667, 0.6667, 0.1542], ["Ga", 0.8333, 1.0, 0.1542], ["Ga", 0.6667, 0.1667, 0.1542], ["Ga", 0.8333, 0.5, 0.1542], ["Ga", 0.0, 0.8333, 0.1542], ["Ga", 1.0, 0.3333, 0.1542], ["N", 0.0, 0.5, 0.1669], ["N", 0.1667, 0.8333, 0.1669], ["N", 0.0, 0.0, 0.1669], ["N", 0.1667, 0.3333, 0.1669], ["N", 0.3333, 0.6667, 0.1669], ["N", 0.3333, 0.1667, 0.1669], ["N", 0.5, 0.5, 0.1669], ["N", 0.6667, 0.8333, 0.1669], ["N", 0.5, 0.0, 0.1669], ["N", 0.6667, 0.3333, 0.1669], ["N", 0.8333, 0.6667, 0.1669], ["N", 0.8333, 0.1667, 0.1669], ["Ga", 0.0, 0.5, 0.2056], ["Ga", 0.1667, 0.8333, 0.2056], ["Ga", 0.0, 0.0, 0.2056], ["Ga", 0.1667, 0.3333, 0.2056], ["Ga", 0.3333, 0.6667, 0.2056], ["Ga", 0.3333, 0.1667, 0.2056], ["Ga", 0.5, 0.5, 0.2056], ["Ga", 0.6667, 0.8333, 0.2056], ["Ga", 0.5, 0.0, 0.2056], ["Ga", 0.6667, 0.3333, 0.2056], ["Ga", 0.8333, 0.6667, 0.2056], ["Ga", 0.8333, 0.1667, 0.2056], ["N", 0.1667, 0.6667, 0.2183], ["N", 0.3333, 1.0, 0.2183], ["N", 0.1667, 0.1667, 0.2183], ["N", 0.3333, 0.5, 0.2183], ["N", 0.5, 0.8333, 0.2183], ["N", 0.5, 0.3333, 0.2183], ["N", 0.6667, 0.6667, 0.2183], ["N", 0.8333, 1.0, 0.2183], ["N", 0.6667, 0.1667, 0.2183], ["N", 0.8333, 0.5, 0.2183], ["N", 0.0, 0.8333, 0.2183], ["N", 1.0, 0.3333, 0.2183], ["H", 0.3333, 1.0, 0.2385], ["H", 0.1667, 0.1667, 0.2385], ["H", 0.3333, 0.5, 0.2385], ["H", 0.5, 0.8333, 0.2385], ["H", 0.6667, 0.6667, 0.2385], ["H", 0.6667, 0.1667, 0.2385], ["H", 0.8333, 0.5, 0.2385], ["H", 0.0, 0.8333, 0.2385], ["H", 1.0, 0.3333, 0.2385], ["Al", 0.3931, 0.1201, 0.8639], ["Al", 0.6501, 0.8474, 0.675], ["O", 0.7088, 0.466, 0.9139], ["Ca", 0.0419, 0.6457, 0.6377], ["O", 0.4782, 0.6941, 0.6689], ["Ca", 0.5396, 0.9728, 0.8858], ["Al", 0.6898, 0.3374, 0.89], ["Al", 0.8541, 0.0269, 0.9505], ["O", 0.0451, 0.167, 0.6383], ["Al", 0.6996, 0.4855, 0.9483], ["Al", 0.337, 0.6459, 0.6477], ["N", 0.7793, 0.1101, 0.8646], ["Al", 0.7841, 0.2551, 0.7868], ["Al", 0.8689, 0.3383, 0.6082], ["N", 0.0382, 0.5005, 0.5977], ["O", 0.7459, 0.2439, 0.6989], ["N", 0.5371, 0.496, 0.9554], ["O", 0.3565, 0.0791, 0.698], ["O", 0.0773, 0.021, 0.6801], ["Ca", 0.0995, 0.3848, 0.7587], ["O", 0.291, 0.7757, 0.6484], ["O", 0.1756, 0.3314, 0.5934], ["Ca", 0.3894, 0.8388, 0.9375], ["Al", 0.4066, 0.1724, 0.6674], ["Al", 0.1053, 0.0407, 0.6461], ["O", 0.043, 0.2789, 0.6922], ["O", 0.3168, 0.7391, 0.7152], ["N", 0.5455, 0.5017, 0.5977], ["Al", 0.226, 0.1719, 0.8374], ["N", 0.7314, 0.3723, 0.5947], ["Ca", 0.9997, 0.5242, 0.8165], ["Ca", 0.2447, 0.958, 0.813], ["N", 0.2426, 0.7717, 0.8964], ["Ca", 0.9454, 0.1228, 0.8298], ["Ca", 0.564, 0.3465, 0.7943], ["N", 0.547, 0.1483, 0.6532], ["O", 0.1224, 0.0805, 0.8088], ["O", 0.1413, 0.8308, 0.5924], ["Ca", 0.3328, 0.3533, 0.6328], ["Al", 0.1651, 0.1728, 0.953], ["Ca", 0.3216, 0.9383, 0.6205], ["Al", 0.4353, 0.4365, 0.7515], ["N", 0.1593, 0.2766, 0.8512], ["O", 0.8697, 0.2392, 0.7585], ["N", 0.7779, 0.5679, 0.6419], ["N", 0.2877, 0.1211, 0.6367], ["Al", 0.6676, 0.1512, 0.9527], ["Al", 0.7265, 0.5292, 0.6074], ["Ca", 0.1429, 0.0658, 0.7639], ["O", 0.8054, 0.5865, 0.7175], ["Ca", 0.673, 0.9838, 0.6148], ["O", 0.2925, 0.1343, 0.9654], ["Al", 0.4779, 0.7572, 0.7276], ["O", 0.8698, 0.2989, 0.6456], ["Ca", 0.8214, 0.112, 0.7214], ["O", 0.1718, 0.5369, 0.7903], ["Al", 0.1843, 0.4839, 0.6097], ["O", 0.4703, 0.4818, 0.7854], ["O", 0.5051, 0.025, 0.9656], ["Ca", 0.2368, 0.7182, 0.7608], ["O", 0.0039, 0.0325, 0.9658], ["O", 0.4048, 0.2094, 0.8323], ["O", 0.3739, 0.6191, 0.6132], ["Ca", 0.2151, 0.2199, 0.7034], ["O", 0.8033, 0.427, 0.786], ["Ca", 0.1532, 0.5292, 0.6985], ["Ca", 0.0347, 0.5428, 0.8994], ["O", 0.4917, 0.8453, 0.7574], ["O", 0.3904, 0.8177, 0.8047], ["O", 0.2437, 0.2419, 0.9226], ["Al", 0.7087, 0.1722, 0.6662], ["O", 0.8653, 0.2655, 0.8182], ["N", 0.2968, 0.9599, 0.7678], ["O", 0.1658, 0.3209, 0.966], ["Al", 0.1919, 0.4466, 0.861], ["O", 0.0318, 0.4498, 0.8575], ["Ca", 0.6573, 0.7248, 0.9289], ["O", 0.4828, 0.7406, 0.9087], ["Ca", 0.4615, 0.1295, 0.738], ["O", 0.844, 0.6313, 0.9622], ["Al", 0.2118, 0.8646, 0.8687], ["O", 0.4111, 0.3367, 0.6745], ["Al", 0.327, 0.7793, 0.8371], ["Al", 0.0141, 0.1631, 0.6032], ["Al", 0.5579, 0.6689, 0.6077], ["Al", 0.9955, 0.8517, 0.6003], ["Ca", 0.7415, 0.7179, 0.74], ["Al", 0.4646, 0.9521, 0.78], ["Ca", 0.3834, 0.5956, 0.8057], ["O", 0.8501, 0.6895, 0.5898], ["Ca", 0.4151, 0.9126, 0.6848], ["Ca", 0.8071, 0.4164, 0.7412], ["N", 0.5141, 0.1889, 0.8908], ["O", 0.6089, 0.8938, 0.707], ["Ca", 0.8002, 0.4633, 0.6796], ["O", 0.3166, 0.6558, 0.9623], ["N", 0.1965, 0.0257, 0.8643], ["N", 0.0149, 0.0139, 0.5902], ["N", 0.8994, 0.052, 0.9164], ["Al", 0.8055, 0.7415, 0.6485], ["O", 0.8183, 0.1553, 0.9663], ["O", 0.7436, 0.3653, 0.8557], ["Ca", 0.5585, 0.5513, 0.69], ["O", 0.051, 0.5448, 0.7367], ["Ca", 0.5239, 0.2223, 0.6129], ["O", 0.5026, 0.0238, 0.5927], ["O", 0.6792, 0.7731, 0.6324], ["N", 0.4001, 0.9581, 0.8514], ["O", 0.2152, 0.4918, 0.897], ["Ca", 0.0405, 0.7216, 0.7152], ["Al", 0.8144, 0.1384, 0.9012], ["N", 0.3376, 0.6319, 0.8515], ["N", 0.861, 0.1782, 0.5945], ["Ca", 0.3134, 0.4774, 0.9368], ["Ca", 0.6148, 0.1343, 0.8333], ["O", 0.5359, 0.3492, 0.7475], ["O", 0.0254, 0.6065, 0.6798], ["O", 0.6587, 0.0785, 0.922], ["O", 0.1474, 0.7514, 0.8384], ["N", 0.1838, 0.4644, 0.6467], ["O", 0.9885, 0.8579, 0.6358], ["O", 0.2516, 0.2997, 0.7459], ["O", 0.7084, 0.8668, 0.9627], ["O", 0.6742, 0.3158, 0.9618], ["Ca", 0.441, 0.2447, 0.93], ["Al", 0.3343, 0.6703, 0.8877], ["Ca", 0.0975, 0.131, 0.8908], ["Al", 0.0292, 0.2989, 0.658], ["N", 0.5967, 0.1308, 0.7873], ["Al", 0.9308, 0.9219, 0.699], ["O", 0.703, 0.0111, 0.6602], ["O", 0.6093, 0.8075, 0.586], ["N", 0.7783, 0.7914, 0.6819], ["Al", 0.8629, 0.3022, 0.8585], ["N", 0.9459, 0.95, 0.7336], ["N", 0.4937, 0.5977, 0.7304], ["O", 0.8478, 0.3206, 0.8987]]}, "structure_after_r2scan": {"lattice_angstrom": [[9.567, 5.524, 0.0], [-9.567, 5.524, 0.0], [0.0, 0.0, 50.523]], "sites_fractional": [["Ga", 0.0049, 0.5015, 0.5603], ["Ga", 0.1627, 0.8324, 0.5567], ["Ga", 0.9969, 0.0005, 0.5542], ["Ga", 0.1672, 0.336, 0.5556], ["Ga", 0.3466, 0.6765, 0.5514], ["Ga", 0.3328, 0.1677, 0.5484], ["Ga", 0.508, 0.498, 0.5597], ["Ga", 0.6617, 0.8303, 0.5529], ["Ga", 0.502, 0.0067, 0.5567], ["Ga", 0.681, 0.3378, 0.5582], ["Ga", 0.835, 0.6677, 0.5531], ["Ga", 0.8336, 0.1657, 0.5572], ["N", 0.172, 0.6687, 0.5446], ["N", 0.3299, 0.9984, 0.543], ["N", 0.1681, 0.1721, 0.5418], ["N", 0.3398, 0.5026, 0.5448], ["N", 0.5004, 0.8449, 0.5402], ["N", 0.5058, 0.3332, 0.5438], ["N", 0.6652, 0.663, 0.542], ["N", 0.8288, 0.9988, 0.5419], ["N", 0.6694, 0.1693, 0.5431], ["N", 0.843, 0.5038, 0.5429], ["N", 0.002, 0.8352, 0.5415], ["N", 0.0025, 0.3358, 0.5432], ["Ga", 0.1651, 0.6657, 0.5049], ["Ga", 0.3331, 0.9974, 0.5038], ["Ga", 0.165, 0.1674, 0.5031], ["Ga", 0.3346, 0.4993, 0.5046], ["Ga", 0.5007, 0.8358, 0.5026], ["Ga", 0.504, 0.336, 0.5043], ["Ga", 0.6664, 0.6659, 0.504], ["Ga", 0.8324, 0.0008, 0.5039], ["Ga", 0.6676, 0.1673, 0.5049], ["Ga", 0.8353, 0.4999, 0.5047], ["Ga", 0.0001, 0.8334, 0.5036], ["Ga", 0.9992, 0.3338, 0.5049], ["N", 0.0, 0.5, 0.4913], ["N", 0.1667, 0.8333, 0.4913], ["N", 0.0, 0.0, 0.4913], ["N", 0.1667, 0.3333, 0.4913], ["N", 0.3333, 0.6667, 0.4913], ["N", 0.3333, 0.1667, 0.4913], ["N", 0.5, 0.5, 0.4913], ["N", 0.6667, 0.8333, 0.4913], ["N", 0.5, 0.0, 0.4913], ["N", 0.6667, 0.3333, 0.4913], ["N", 0.8333, 0.6667, 0.4913], ["N", 0.8333, 0.1667, 0.4913], ["Ga", 0.0, 0.5, 0.4525], ["Ga", 0.1667, 0.8333, 0.4525], ["Ga", 0.0, 0.0, 0.4525], ["Ga", 0.1667, 0.3333, 0.4525], ["Ga", 0.3333, 0.6667, 0.4525], ["Ga", 0.3333, 0.1667, 0.4525], ["Ga", 0.5, 0.5, 0.4525], ["Ga", 0.6667, 0.8333, 0.4525], ["Ga", 0.5, 0.0, 0.4525], ["Ga", 0.6667, 0.3333, 0.4525], ["Ga", 0.8333, 0.6667, 0.4525], ["Ga", 0.8333, 0.1667, 0.4525], ["N", 0.1667, 0.6667, 0.4399], ["N", 0.3333, 1.0, 0.4399], ["N", 0.1667, 0.1667, 0.4399], ["N", 0.3333, 0.5, 0.4399], ["N", 0.5, 0.8333, 0.4399], ["N", 0.5, 0.3333, 0.4399], ["N", 0.6667, 0.6667, 0.4399], ["N", 0.8333, 1.0, 0.4399], ["N", 0.6667, 0.1667, 0.4399], ["N", 0.8333, 0.5, 0.4399], ["N", 0.0, 0.8333, 0.4399], ["N", 1.0, 0.3333, 0.4399], ["Ga", 0.1667, 0.6667, 0.4011], ["Ga", 0.3333, 1.0, 0.4011], ["Ga", 0.1667, 0.1667, 0.4011], ["Ga", 0.3333, 0.5, 0.4011], ["Ga", 0.5, 0.8333, 0.4011], ["Ga", 0.5, 0.3333, 0.4011], ["Ga", 0.6667, 0.6667, 0.4011], ["Ga", 0.8333, 1.0, 0.4011], ["Ga", 0.6667, 0.1667, 0.4011], ["Ga", 0.8333, 0.5, 0.4011], ["Ga", 0.0, 0.8333, 0.4011], ["Ga", 1.0, 0.3333, 0.4011], ["N", 0.0, 0.5, 0.3885], ["N", 0.1667, 0.8333, 0.3885], ["N", 0.0, 0.0, 0.3885], ["N", 0.1667, 0.3333, 0.3885], ["N", 0.3333, 0.6667, 0.3885], ["N", 0.3333, 0.1667, 0.3885], ["N", 0.5, 0.5, 0.3885], ["N", 0.6667, 0.8333, 0.3885], ["N", 0.5, 0.0, 0.3885], ["N", 0.6667, 0.3333, 0.3885], ["N", 0.8333, 0.6667, 0.3885], ["N", 0.8333, 0.1667, 0.3885], ["Ga", 0.0, 0.5, 0.3497], ["Ga", 0.1667, 0.8333, 0.3497], ["Ga", 0.0, 0.0, 0.3497], ["Ga", 0.1667, 0.3333, 0.3497], ["Ga", 0.3333, 0.6667, 0.3497], ["Ga", 0.3333, 0.1667, 0.3497], ["Ga", 0.5, 0.5, 0.3497], ["Ga", 0.6667, 0.8333, 0.3497], ["Ga", 0.5, 0.0, 0.3497], ["Ga", 0.6667, 0.3333, 0.3497], ["Ga", 0.8333, 0.6667, 0.3497], ["Ga", 0.8333, 0.1667, 0.3497], ["N", 0.1667, 0.6667, 0.3371], ["N", 0.3333, 1.0, 0.3371], ["N", 0.1667, 0.1667, 0.3371], ["N", 0.3333, 0.5, 0.3371], ["N", 0.5, 0.8333, 0.3371], ["N", 0.5, 0.3333, 0.3371], ["N", 0.6667, 0.6667, 0.3371], ["N", 0.8333, 1.0, 0.3371], ["N", 0.6667, 0.1667, 0.3371], ["N", 0.8333, 0.5, 0.3371], ["N", 0.0, 0.8333, 0.3371], ["N", 1.0, 0.3333, 0.3371], ["H", 0.3333, 1.0, 0.3169], ["H", 0.1667, 0.1667, 0.3169], ["H", 0.3333, 0.5, 0.3169], ["H", 0.5, 0.8333, 0.3169], ["H", 0.6667, 0.6667, 0.3169], ["H", 0.6667, 0.1667, 0.3169], ["H", 0.8333, 0.5, 0.3169], ["H", 0.0, 0.8333, 0.3169], ["H", 1.0, 0.3333, 0.3169], ["Ga", 0.9962, 0.4982, 0.006], ["Ga", 0.1641, 0.8336, 0.0065], ["Ga", 0.9989, 0.0041, 0.0011], ["Ga", 0.1701, 0.3361, 0.0016], ["Ga", 0.3338, 0.6628, 0.9977], ["Ga", 0.3296, 0.1637, 1.0], ["Ga", 0.5028, 0.4979, 0.9925], ["Ga", 0.6678, 0.8319, 0.9985], ["Ga", 0.497, 0.9964, 0.0014], ["Ga", 0.661, 0.326, 0.9992], ["Ga", 0.8283, 0.6606, 0.9965], ["Ga", 0.8303, 0.1644, 0.0015], ["N", 0.1649, 0.6656, 0.0129], ["N", 0.3308, 0.9979, 0.014], ["N", 0.1654, 0.1661, 0.0143], ["N", 0.3399, 0.5019, 0.0118], ["N", 0.4991, 0.8297, 0.0121], ["N", 0.4983, 0.3311, 0.0114], ["N", 0.6665, 0.6643, 0.0109], ["N", 0.8315, 0.9993, 0.0137], ["N", 0.6646, 0.1652, 0.0136], ["N", 0.828, 0.4951, 0.0126], ["N", 0.9944, 0.8306, 0.0113], ["N", 0.9985, 0.3328, 0.0132], ["Ga", 0.1686, 0.6664, 0.0525], ["Ga", 0.335, 0.0022, 0.0524], ["Ga", 0.167, 0.1667, 0.0519], ["Ga", 0.3367, 0.501, 0.0502], ["Ga", 0.5007, 0.8324, 0.0507], ["Ga", 0.4997, 0.3348, 0.05], ["Ga", 0.6651, 0.6653, 0.0496], ["Ga", 0.832, 0.999, 0.0516], ["Ga", 0.6665, 0.1673, 0.0517], ["Ga", 0.8302, 0.4993, 0.0515], ["Ga", 0.9963, 0.8325, 0.0514], ["Ga", 0.0, 0.3316, 0.0522], ["N", 0.0, 0.5, 0.0641], ["N", 0.1667, 0.8333, 0.0641], ["N", 0.0, 0.0, 0.0641], ["N", 0.1667, 0.3333, 0.0641], ["N", 0.3333, 0.6667, 0.0641], ["N", 0.3333, 0.1667, 0.0641], ["N", 0.5, 0.5, 0.0641], ["N", 0.6667, 0.8333, 0.0641], ["N", 0.5, 0.0, 0.0641], ["N", 0.6667, 0.3333, 0.0641], ["N", 0.8333, 0.6667, 0.0641], ["N", 0.8333, 0.1667, 0.0641], ["Ga", 0.0, 0.5, 0.1028], ["Ga", 0.1667, 0.8333, 0.1028], ["Ga", 0.0, 0.0, 0.1028], ["Ga", 0.1667, 0.3333, 0.1028], ["Ga", 0.3333, 0.6667, 0.1028], ["Ga", 0.3333, 0.1667, 0.1028], ["Ga", 0.5, 0.5, 0.1028], ["Ga", 0.6667, 0.8333, 0.1028], ["Ga", 0.5, 0.0, 0.1028], ["Ga", 0.6667, 0.3333, 0.1028], ["Ga", 0.8333, 0.6667, 0.1028], ["Ga", 0.8333, 0.1667, 0.1028], ["N", 0.1667, 0.6667, 0.1155], ["N", 0.3333, 1.0, 0.1155], ["N", 0.1667, 0.1667, 0.1155], ["N", 0.3333, 0.5, 0.1155], ["N", 0.5, 0.8333, 0.1155], ["N", 0.5, 0.3333, 0.1155], ["N", 0.6667, 0.6667, 0.1155], ["N", 0.8333, 1.0, 0.1155], ["N", 0.6667, 0.1667, 0.1155], ["N", 0.8333, 0.5, 0.1155], ["N", 0.0, 0.8333, 0.1155], ["N", 1.0, 0.3333, 0.1155], ["Ga", 0.1667, 0.6667, 0.1542], ["Ga", 0.3333, 1.0, 0.1542], ["Ga", 0.1667, 0.1667, 0.1542], ["Ga", 0.3333, 0.5, 0.1542], ["Ga", 0.5, 0.8333, 0.1542], ["Ga", 0.5, 0.3333, 0.1542], ["Ga", 0.6667, 0.6667, 0.1542], ["Ga", 0.8333, 1.0, 0.1542], ["Ga", 0.6667, 0.1667, 0.1542], ["Ga", 0.8333, 0.5, 0.1542], ["Ga", 0.0, 0.8333, 0.1542], ["Ga", 1.0, 0.3333, 0.1542], ["N", 0.0, 0.5, 0.1669], ["N", 0.1667, 0.8333, 0.1669], ["N", 0.0, 0.0, 0.1669], ["N", 0.1667, 0.3333, 0.1669], ["N", 0.3333, 0.6667, 0.1669], ["N", 0.3333, 0.1667, 0.1669], ["N", 0.5, 0.5, 0.1669], ["N", 0.6667, 0.8333, 0.1669], ["N", 0.5, 0.0, 0.1669], ["N", 0.6667, 0.3333, 0.1669], ["N", 0.8333, 0.6667, 0.1669], ["N", 0.8333, 0.1667, 0.1669], ["Ga", 0.0, 0.5, 0.2056], ["Ga", 0.1667, 0.8333, 0.2056], ["Ga", 0.0, 0.0, 0.2056], ["Ga", 0.1667, 0.3333, 0.2056], ["Ga", 0.3333, 0.6667, 0.2056], ["Ga", 0.3333, 0.1667, 0.2056], ["Ga", 0.5, 0.5, 0.2056], ["Ga", 0.6667, 0.8333, 0.2056], ["Ga", 0.5, 0.0, 0.2056], ["Ga", 0.6667, 0.3333, 0.2056], ["Ga", 0.8333, 0.6667, 0.2056], ["Ga", 0.8333, 0.1667, 0.2056], ["N", 0.1667, 0.6667, 0.2183], ["N", 0.3333, 1.0, 0.2183], ["N", 0.1667, 0.1667, 0.2183], ["N", 0.3333, 0.5, 0.2183], ["N", 0.5, 0.8333, 0.2183], ["N", 0.5, 0.3333, 0.2183], ["N", 0.6667, 0.6667, 0.2183], ["N", 0.8333, 1.0, 0.2183], ["N", 0.6667, 0.1667, 0.2183], ["N", 0.8333, 0.5, 0.2183], ["N", 0.0, 0.8333, 0.2183], ["N", 1.0, 0.3333, 0.2183], ["H", 0.3333, 1.0, 0.2385], ["H", 0.1667, 0.1667, 0.2385], ["H", 0.3333, 0.5, 0.2385], ["H", 0.5, 0.8333, 0.2385], ["H", 0.6667, 0.6667, 0.2385], ["H", 0.6667, 0.1667, 0.2385], ["H", 0.8333, 0.5, 0.2385], ["H", 0.0, 0.8333, 0.2385], ["H", 1.0, 0.3333, 0.2385], ["Al", 0.3572, 0.1029, 0.8641], ["Al", 0.6211, 0.8338, 0.6763], ["O", 0.6855, 0.4485, 0.9132], ["Ca", 0.0211, 0.6345, 0.6389], ["O", 0.4569, 0.6779, 0.6684], ["Ca", 0.502, 0.9561, 0.8853], ["Al", 0.6587, 0.3151, 0.8893], ["Al", 0.842, 0.0208, 0.9499], ["O", 0.0241, 0.156, 0.6388], ["Al", 0.6858, 0.4829, 0.9471], ["Al", 0.3131, 0.6327, 0.6485], ["N", 0.7386, 0.0853, 0.864], ["Al", 0.7464, 0.2369, 0.7872], ["Al", 0.8498, 0.3276, 0.6085], ["N", 0.0201, 0.4901, 0.5979], ["O", 0.7193, 0.2274, 0.6988], ["N", 0.525, 0.4916, 0.9554], ["O", 0.331, 0.069, 0.6982], ["O", 0.051, 0.0078, 0.6812], ["Ca", 0.0635, 0.3633, 0.7597], ["O", 0.2684, 0.763, 0.6491], ["O", 0.1588, 0.3216, 0.5938], ["Ca", 0.3569, 0.8342, 0.937], ["Al", 0.3845, 0.1619, 0.6679], ["Al", 0.0828, 0.0287, 0.6474], ["O", 0.0204, 0.2666, 0.6923], ["O", 0.2839, 0.722, 0.7158], ["N", 0.5307, 0.4925, 0.5972], ["Al", 0.1889, 0.1536, 0.8379], ["N", 0.7148, 0.3643, 0.5949], ["Ca", 0.9638, 0.5074, 0.8169], ["Ca", 0.207, 0.94, 0.8131], ["N", 0.2025, 0.7555, 0.8973], ["Ca", 0.9101, 0.0997, 0.8297], ["Ca", 0.5297, 0.3324, 0.7955], ["N", 0.5227, 0.136, 0.653], ["O", 0.0842, 0.0622, 0.8093], ["O", 0.1307, 0.8283, 0.5928], ["Ca", 0.3092, 0.3415, 0.6344], ["Al", 0.1609, 0.1769, 0.9534], ["Ca", 0.3098, 0.9316, 0.6219], ["Al", 0.4051, 0.4236, 0.7522], ["N", 0.1214, 0.2575, 0.8519], ["O", 0.8334, 0.2231, 0.7592], ["N", 0.7584, 0.5586, 0.6422], ["N", 0.2646, 0.1096, 0.6373], ["Al", 0.6497, 0.1425, 0.9515], ["Al", 0.7114, 0.5225, 0.6077], ["Ca", 0.1035, 0.046, 0.7641], ["O", 0.773, 0.5712, 0.7174], ["Ca", 0.6555, 0.9689, 0.615], ["O", 0.2857, 0.1346, 0.9653], ["Al", 0.4443, 0.74, 0.7284], ["O", 0.8455, 0.2844, 0.6456], ["Ca", 0.7818, 0.0899, 0.7234], ["O", 0.1359, 0.517, 0.7911], ["Al", 0.1638, 0.4719, 0.6104], ["O", 0.4363, 0.4676, 0.7863], ["O", 0.4911, 0.018, 0.9662], ["Ca", 0.2015, 0.6973, 0.7615], ["O", 0.997, 0.0376, 0.9651], ["O", 0.3678, 0.1916, 0.8325], ["O", 0.352, 0.6048, 0.6139], ["Ca", 0.1915, 0.2096, 0.7039], ["O", 0.7693, 0.4101, 0.787], ["Ca", 0.124, 0.5107, 0.7], ["Ca", 0.992, 0.5209, 0.8985], ["O", 0.4572, 0.8268, 0.7583], ["O", 0.349, 0.8033, 0.8049], ["O", 0.2238, 0.2375, 0.9222], ["Al", 0.6827, 0.1562, 0.6663], ["O", 0.8279, 0.2428, 0.8185], ["N", 0.2575, 0.9418, 0.7675], ["O", 0.1631, 0.3253, 0.9663], ["Al", 0.1552, 0.4288, 0.8614], ["O", 0.9936, 0.4283, 0.8575], ["Ca", 0.65, 0.7586, 0.9236], ["O", 0.4456, 0.7279, 0.9085], ["Ca", 0.4252, 0.1196, 0.7391], ["O", 0.8357, 0.6191, 0.9621], ["Al", 0.1739, 0.8482, 0.8692], ["O", 0.3897, 0.326, 0.6749], ["Al", 0.2862, 0.7607, 0.8372], ["Al", 0.9973, 0.1534, 0.6037], ["Al", 0.5348, 0.6549, 0.6076], ["Al", 0.9821, 0.8444, 0.6011], ["Ca", 0.7111, 0.7046, 0.7405], ["Al", 0.4252, 0.9356, 0.7795], ["Ca", 0.3474, 0.5788, 0.8064], ["O", 0.8389, 0.6819, 0.5899], ["Ca", 0.3833, 0.8992, 0.6865], ["Ca", 0.7728, 0.4009, 0.742], ["N", 0.4806, 0.1703, 0.8909], ["O", 0.5743, 0.8781, 0.7076], ["Ca", 0.7742, 0.4463, 0.6797], ["O", 0.3033, 0.6561, 0.9629], ["N", 0.1604, 0.01, 0.8647], ["N", 0.9969, 0.0042, 0.5904], ["N", 0.8555, 0.016, 0.9148], ["Al", 0.7825, 0.7317, 0.6487], ["O", 0.8044, 0.1494, 0.9651], ["O", 0.7091, 0.3437, 0.8553], ["Ca", 0.5407, 0.538, 0.6915], ["O", 0.0174, 0.5253, 0.7374], ["Ca", 0.5051, 0.2165, 0.6133], ["O", 0.4887, 0.0172, 0.5926], ["O", 0.6637, 0.7642, 0.6303], ["N", 0.3599, 0.9392, 0.8518], ["O", 0.1782, 0.4768, 0.8974], ["Ca", 0.0102, 0.704, 0.7159], ["Al", 0.7778, 0.1129, 0.9], ["N", 0.2985, 0.6152, 0.852], ["N", 0.8446, 0.1688, 0.5945], ["Ca", 0.3015, 0.4821, 0.9356], ["Ca", 0.5731, 0.1056, 0.8325], ["O", 0.5097, 0.3409, 0.7483], ["O", 0.9992, 0.5901, 0.6805], ["O", 0.6261, 0.0548, 0.922], ["O", 0.1072, 0.7331, 0.8391], ["N", 0.1585, 0.4519, 0.6471], ["O", 0.9681, 0.8479, 0.6363], ["O", 0.2221, 0.2824, 0.7467], ["O", 0.7026, 0.861, 0.9631], ["O", 0.663, 0.3102, 0.9614], ["Ca", 0.427, 0.2495, 0.9285], ["Al", 0.2932, 0.6556, 0.8879], ["Ca", 0.0693, 0.1176, 0.8915], ["Al", 0.0044, 0.2859, 0.6585], ["N", 0.5579, 0.1148, 0.787], ["Al", 0.9023, 0.9123, 0.6996], ["O", 0.6759, 0.9949, 0.6603], ["O", 0.5728, 0.7866, 0.5846], ["N", 0.7527, 0.7818, 0.6819], ["Al", 0.8261, 0.2774, 0.8564], ["N", 0.907, 0.9373, 0.7344], ["N", 0.4624, 0.5824, 0.7307], ["O", 0.8124, 0.2944, 0.899]]}, "definitions": "The barrier for holes is the channel's valence edge less the insulator's, and that for electrons is the insulator's conduction edge less the channel's. By our own rule, the glass's valence edge passes over one filled level for every 20 anions, which in oxides usually puts it 0.2 to 0.7 eV under the highest, and with nitrogen can put it further. Its conduction edge passes over up to as many empty levels that are spread over fewer than ten atoms.", "run_times": ["r²SCAN and HSE06 on the channel's crystal (4 atoms): 11 s on 16 vCPUs (Intel Xeon).", "melt, quench and vibrations of the glass with PET-MAD, 6 runs (121 atoms): 930 to 2,177 s each on 4 vCPUs (AMD EPYC, Intel Xeon).", "r²SCAN relaxation of the glass in the DFT code, 6 runs (121 atoms): 100 to 358 s each on 16 vCPUs (AMD EPYC, Intel Xeon).", "levels of the glass in the DFT code, once with HSE06 and twice with dielectric-dependent PBE0, 6 runs (121 atoms): 218 to 533 s each on 16 vCPUs (AMD EPYC, Intel Xeon).", "melt and quench of the insulator on the channel with PET-MAD, 10 runs (305 atoms): 1,135 to 1,772 s each on 16 vCPUs (AMD EPYC, Intel Xeon).", "r²SCAN relaxation of the stack in the DFT code, 10 runs (395 atoms): 508 to 1,589 s each on 16 vCPUs (AMD EPYC, Intel Xeon)."]}